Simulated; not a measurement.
{"formula": "CoFeRhSe4", "space_group": "P4_122", "property": "magnetic ground state among collinear orders", "method": {"name": "r²SCAN", "program": "dft", "known_error": "On insulators without a U in our tests, it told rightly whether a magnet has a net moment or is an antiferromagnet in 124 of 135, missed measured ordered moments by 0.4 μB on average, and gave an order to 9 of 22 that really have none. Its competing phases and elements may have used any of our builds. Put on one zero, their energies agreed within 0.13 meV per atom in nine of ten, but about one magnetic run in fifty ended in another state."}, "notes": ["The moments are spins alone, and a site's is that within a sphere whose radius is about 0.4 of its atom's shortest bond.", "r²SCAN's large moments can open a gap in a chalcogenide or pnictide of Fe, Co or Ni that is really a metal, as FeSe is, though a real gap may also be over twice as wide."], "caution": "Some of these results are doubtful; see the notes after them.", "structure": {"cell": {"a": 7.232, "c": 10.228}, "sites": [["Co", "4a", 0, 0.2435, 0], ["Fe", "4c", 0.2523, 0.2523, 0.375], ["Rh", "4b", 0.5, 0.2421, 0], ["Se", "8d", 0.0175, 0.2406, 0.7654], ["Se", "8d", 0.2424, 0.4706, 0.992]], "relaxed_in": "r²SCAN", "starting_structure": "a calculated one from the Open Quantum Materials Database"}, "values": {"magnetic_order": "antiferromagnetic", "kind_of_order_is_decided_in_this_method": true, "net_moment_μB_per_formula_unit": 0.0, "site_moments_μB": {"Fe": [3.12, -3.12]}, "list_of_orders": [{"order": "the ground state's order (spins opposed in all of the Fe–Fe pairs at 4.42 Å, all at 4.46 Å and none at 7.22 Å)", "energy_meV_per_magnetic_atom": -91}, {"order": "spins opposed in all of the Fe–Fe pairs at 4.42 Å, half at 4.46 Å and none at 7.22 Å", "energy_meV_per_magnetic_atom": -76}, {"order": "spins opposed in half of the Fe–Fe pairs at 4.42 Å, all at 4.46 Å and all at 7.22 Å", "energy_meV_per_magnetic_atom": -62}, {"order": "spins opposed in none of the Fe–Fe pairs at 4.42 Å, all at 4.46 Å and none at 7.22 Å", "energy_meV_per_magnetic_atom": -57}, {"order": "parallel spins", "energy_meV_per_magnetic_atom": 0}]}, "ground_state": {"method": "r²SCAN", "program": "dft", "energy_above_hull_meV_per_atom": 41}, "notes_on_the_results": {"notes": ["By their coarse meshes of k-points, the list's energies can be several meV off.", "Spins are opposed in all of the Fe–Fe pairs at 4.40 Å and in all at 4.46 Å. The spins form alternating (001) layers, 2.6 Å apart.", "This is the lowest state found from 17 collinear starts. The list's distances and energies, per Fe, are from rougher runs with fewer k-points, on the structure relaxed from parallel spins. With the two compared states relaxed and with the full k-points, this state lies 94 meV per Fe below parallel spins. The list leaves out further states, from −55 up."]}}